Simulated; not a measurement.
{"formula": "Ca3UO6", "space_group": "P2_1/c", "property": "effective masses", "method": {"name": "r²SCAN without spin–orbit coupling or phonons, as the bare bands' conductivity masses, averaged over each edge's carriers at 300 K", "program": "The DFT code and BoltzTraP2 26.3.1"}, "notes": ["A carrier's mass is the harmonic mean over directions.", "The distance to the next band is the least at one k-point, among the states within 0.1 eV of the edge.", "A density-of-states mass gives the effective density of states at 300 K, and can lie under the conductivity mass where a band isn't parabolic.", "Values are capped at 50 mₑ. A heavier mass is only rough, and the interpolation's noise can make it far too light.", "In reality an actinide's 5f bands are much changed by spin–orbit coupling and by correlation, which are left out, so the figures for any edge that is made of them are only a rough guide.", "Coordinates of k are in the reciprocal axes of the conventional cell.", "The remaining notes are on the crystal's structure and ground state.", "A real form can lie above another if it is made at high pressure or temperature. DFT can also misrank two forms, as r²SCAN puts rutile above anatase, and hcp Co above bcc.", "Where empty 5f levels set the gap, that in r²SCAN can be far narrower than a hybrid functional's, and we haven't tested it against measurement.", "With spin–orbit coupling a gap in r²SCAN is usually too narrow, so it needn't be nearer the real one than the gap without."], "caution": "Some of these results are doubtful; see the notes after them.", "values": {"electron_mass_mₑ": "over 50", "electron_masses_by_direction_mₑ": {"at 19° from a": "over 50", "at 19° from the normal to the ab plane": "over 50", "along b": "over 50"}, "electron_density_of_states_mass_mₑ": 36, "effective_density_of_conduction_states_at_300_K_per_cm3": 5.4e+21, "conduction_bottom_at": "zone-boundary point k = (0.5, 0, 0)", "distance_to_the_next_conduction_band_eV": 0.0, "hole_mass_mₑ": 2.8, "hole_masses_by_direction_mₑ": {"at 11° from [10−1]": 1.9, "along b": 2.3, "at 25° from [101]": 8.5}, "hole_density_of_states_mass_mₑ": 3.1, "effective_density_of_valence_states_at_300_K_per_cm3": 1.4e+20, "valence_top_at": "Γ", "distance_to_the_next_valence_band_eV": 0.02}, "structure": {"cell": {"a": 5.713, "b": 5.954, "c": 10.013, "beta": 123.97}, "sites": [["Ca", "2a", 0, 0, 0], ["Ca", "4e", 0.224, 0.0541, 0.7409], ["U", "2d", 0.5, 0, 0.5], ["O", "4e", 0.1482, 0.1786, 0.4444], ["O", "4e", 0.2398, 0.7145, 0.4172], ["O", "4e", 0.3979, 0.0705, 0.2677]], "relaxed_in": "r²SCAN", "starting_structure": "a calculated one from the Materials Project"}, "ground_state": {"method": "r²SCAN", "program": "dft", "energy_above_hull_meV_per_atom": 25, "magnetic_order": "none"}, "notes_on_the_results": {"notes": ["Electrons, whose edge lies at the zone-boundary point k = (0.5, 0, 0): 76 mₑ at 19° from a, 250 at 19° from the normal to the ab plane and 320 along b, with a harmonic mean of 150. Their density-of-states mass, with all bands and valleys, is 35.9 mₑ. At the edge's own wavevector, the next band lies 0.04 eV higher. Among the states within 0.1 eV of the edge, that vertical distance falls to zero.", "The remaining notes are on the crystal's structure and ground state.", "The crystal lies 25 meV per atom above another structure of this formula, one from the Materials Project in space group R-3."], "on_the_method": {"known_error": "We have no test on bands as narrow as its electrons', whose masses depend strongly on the functional, and whose real carriers often hop as small polarons."}}, "run_times": {"this_property": ["r²SCAN single point with band energies, 5 runs (20 atoms, 36 k-points): from 11 s (bands at 63 k-points) to 23 s (bands at 301 k-points) on 16 vCPUs (AMD EPYC), summing to 93 s.", "r²SCAN single point with band energies (20 atoms, 36 k-points, bands at 5 k-points): 13 s on 4 vCPUs (AMD EPYC).", "BoltzTraP2, band interpolation and Boltzmann transport (20 atoms, 8 bands, 547 irreducible k-points): 22 s on 4 vCPUs (AMD EPYC).", "Together these used 27 vCPU-minutes."]}}